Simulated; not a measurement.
{"formula": "Li2MgPd2In2", "space_group": "R-3m", "property": "electric field gradients and quadrupole couplings", "method": {"name": "r²SCAN", "program": "dft", "known_error": "In our tests on 74 crystals, 83 quadrupole couplings of various elements lay typically 10% from the measured ones, and within 25% four times in five, though small ones can be far off."}, "notes": ["Spin–orbit coupling is left out, which can move the gradients at and beside In. In our tests it moved some heavy elements' by next to nothing, and Bi's in Bi₂Se₃ by over half."], "caution": "Some of these results are doubtful; see the notes after them.", "values": {"sites": null}, "structure": {"cell": {"a": 4.533, "c": 20.068}, "sites": [["Li", "6c", 0, 0, 0.1489], ["Mg", "3a", 0, 0, 0], ["Pd", "6c", 0, 0, 0.2854], ["In", "6c", 0, 0, 0.4236]], "relaxed_in": "r²SCAN", "starting_structure": "a guess, made by putting other elements into another crystal's structure, and relaxing or resizing it with learned potentials"}, "ground_state": {"method": "r²SCAN", "program": "dft", "energy_above_hull_meV_per_atom": 0, "magnetic_order": "none"}, "notes_on_the_results": {"notes": ["The gradients are for atoms at rest. Vzz is the tensor's principal value of largest size, in 10²¹ V/m², and η its asymmetry. C_Q is the size of eQVzz/h, for ¹¹⁵In, which has spin 9/2 and Q = +772 mb (Stone, IAEA, INDC(NDS)-0833, 2021). None is given as a value, since a gradient at In didn't settle.", "The gradient at In didn't settle, since its Vzz of about +1.11 changes by 0.30 on a coarser mesh of k-points.", "Vzz at other sites: Li −0.10, Mg +1.80, Pd −0.49. Vzz at Pd is unsure, since it changes much with the k-points.", "At another element's site that isn't called unsure, a coarser mesh of k-points may change the gradient by up to a quarter, or by 0.04 × 10²¹ V/m² where it is small."]}, "run_times": {"this_property": ["r²SCAN single point with electric field gradients (7 atoms, 4,000 k-points): 20 s on 16 vCPUs (Intel Xeon).", "r²SCAN single point with electric field gradients (7 atoms, 1,568 k-points): 22 s on 4 vCPUs (Intel Xeon).", "Together these used 6.8 vCPU-minutes."]}}